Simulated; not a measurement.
{"formula": "Ta2Se3", "space_group": "C2/m", "property": "band gap", "method": {"name": "HSE06, without phonons or spin–orbit coupling", "program": "dft", "known_error": "In our tests HSE06 left no gap in two magnets that are measured to have one of about 1 eV or more."}, "notes": ["The calculation keeps the crystal's symmetry, so it could miss a gap that needs orbitals or charges to order, or atoms to pair."], "caution": "The crystal's structure or ground state is in some doubt; see the notes after the results.", "structure": {"cell": {"a": 14.328, "b": 3.417, "c": 9.997, "beta": 122.72}, "sites": [["Ta", "4i", 0.1674, 0, 0.3802], ["Ta", "4i", 0.2551, 0, 0.1274], ["Se", "4i", 0.0948, 0, 0.8294], ["Se", "4i", 0.3715, 0, 0.4606], ["Se", "4i", 0.3764, 0, 0.8467]], "relaxed_in": "r²SCAN", "starting_structure": "a guess, made by putting other elements into another crystal's structure, and relaxing or resizing it with learned potentials"}, "values": {"band_gap_eV": 0.0}, "ground_state": {"method": "r²SCAN", "program": "dft", "energy_above_hull_meV_per_atom": 12, "band_gap_eV": 0.0, "band_gap_with_spin_orbit_eV": 0.0, "magnetic_order": "ferromagnetic", "kind_of_order_is_decided_in_this_method": false}, "notes_on_the_results": {"notes": ["Neither spin has a gap at the Fermi level in HSE06.", "The remaining notes are on the crystal's structure and ground state.", "The magnetic order is undecided, since the lowest states are too close to rank with confidence. DFT often gives a metal weak moments that the real one lacks, so this one's may not be real."]}, "run_times": {"this_property": ["HSE06 single point with band energies, 2 runs (10 atoms, 81 k-points, bands at 10 k-points, spin-polarised): 86 to 88 s each on 16 vCPUs (AMD EPYC).", "PBEsol+U single point, 5 runs (10 atoms, 24 k-points, spin-polarised): 10 to 15 s each on 4 vCPUs (AMD EPYC), summing to 62 s.", "PBEsol+U search for the lowest filling of the orbitals (10 atoms, 24 k-points, spin-polarised, light settings): 34 s on 4 vCPUs (AMD EPYC).", "Together these used 53 vCPU-minutes."]}}